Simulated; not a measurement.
{"formula": "Rh4Pt5Cu", "space_group": "P4/mmm", "property": "Bader charges", "method": {"name": "r²SCAN, with Bader's analysis of the density", "program": "our DFT code", "known_error": "In our tests on over 100 crystals, our DFT code's and VASP's mean charges of an element differed by 0.01 e in the median, and by about 0.3 e at most, in perchlorates, where our DFT code's match a calculation with all the electrons."}, "notes": ["Sites are numbered by element in the order of the structure's list, and are given only where an element's atoms differ by 0.05 e or more.", "A Bader charge is not an oxidation state: in a salt it's usually smaller, and in an alloy it also counts how the atoms share the space.", "Our own script averages the atoms' charges, and gives any maximum of the density on a bond between two like atoms of a non-metal or metalloid to those atoms.", "Electrons between the atoms, as in an electride, count as an atom's unless the density has a maximum there.", "The values leave out spin–orbit coupling.", "The remaining notes are on the crystal's structure and ground state.", "The magnetic orders were compared without spin–orbit coupling, which is strong on Rh, and can change which is lowest.", "r²SCAN can give a metal moments that are too large, or that the real one lacks, and can choose the wrong order."], "caution": "The crystal's structure or ground state is in some doubt; see the notes after the results.", "structure": {"cell": {"a": 2.739, "c": 19.146}, "sites": [["Rh", "2g", 0, 0, 0.1023], ["Rh", "2g", 0, 0, 0.3041], ["Pt", "1c", 0.5, 0.5, 0], ["Pt", "2h", 0.5, 0.5, 0.2033], ["Pt", "2h", 0.5, 0.5, 0.4055], ["Cu", "1b", 0, 0, 0.5]], "relaxed_in": "r²SCAN", "starting_structure": "a calculated one from the Alexandria database"}, "values": {"mean_charges_e": {"Rh": 0.21, "Pt": -0.24, "Cu": 0.38}, "charges_of_unlike_sites_e": {"Pt1": -0.2, "Pt2": -0.19, "Pt3": -0.31}, "mean_basin_volumes_Å3": {"Rh": 13.5, "Pt": 15.9, "Cu": 10.2}}, "ground_state": {"method": "r²SCAN", "program": "our DFT code", "energy_above_hull_meV_per_atom": 22, "magnetic_order": "ferrimagnetic", "kind_of_order_is_decided_in_this_method": false}, "notes_on_the_results": {"notes": ["The remaining notes are on the crystal's structure and ground state.", "The magnetic order is undecided, since the lowest states are too close to rank with confidence."]}, "run_times": {"this_property": ["Our DFT code, r²SCAN single point with Bader charges (10 atoms, 676 k-points, spin-polarised): 36 s on 16 vCPUs (AMD EPYC)."]}}